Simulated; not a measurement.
{"formula": "Y2VO5", "space_group": "P2_12_12_1", "property": "shifts of the vibrations at Γ with pressure", "method": {"name": "harmonic modes at Γ, from force constants by displacements in r²SCAN+U, in cells with 2% less and more volume, with the shape and atoms relaxed, in the same magnetic order", "program": "The DFT code, with our own scripts for the modes and their slopes", "known_error": "We haven't tested a magnet's slopes against measurement, but in 14 insulators without moments, half of 62 measured slopes, all under 10 cm⁻¹ per GPa, were met within 0.4."}, "notes": ["A Grüneisen parameter is −d ln ν/d ln V, and a slope is that times the frequency over the bulk modulus, both at zero pressure and 0 K.", "Under 50 cm⁻¹ neither a Grüneisen parameter nor a slope counts as a value, since a small error in the forces can change them much.", "In our tests, two codes' Grüneisen parameters differed by up to 0.15 for lines above 170 cm⁻¹, and mostly by up to 0.4 for those from 90 to 150, and none under 90 was compared. For a line near 90 cm⁻¹ that pressure softens fast, they were −5.9 and −4.4.", "Polar modes are taken at their transverse frequencies.", "Wavevectors q are in the reciprocal axes of the conventional cell.", "The remaining notes are on the crystal's structure and ground state.", "r²SCAN+U can choose the wrong magnetic order, or give one to a crystal that really has none.", "A U can give moments to a compound with one d electron that really has none, as it does the metal SrVO₃, and VO₂, whose ions really pair.", "With a U, an order of the d orbitals can distort a crystal far more than it really does."], "caution": "Some of these results are doubtful; see the notes after them.", "values": {"highest_mode_slope_cm-1_per_GPa": 1.8, "highest_mode_gruneisen_parameter": 0.35, "least_gruneisen_parameter_of_modes_from_50_cm-1": -1.4, "modes": [{"frequency_cm-1": 49, "symmetry": "A", "allowed_in": "Raman", "gruneisen_parameter": null, "slope_cm-1_per_GPa": null, "kinetic_energy_and_motion": "Y 76%"}, {"frequency_cm-1": 50, "symmetry": "B3", "allowed_in": "Raman and infrared", "gruneisen_parameter": null, "slope_cm-1_per_GPa": null, "kinetic_energy_and_motion": "Y 82%"}, {"frequency_cm-1": 74, "symmetry": "A", "allowed_in": "Raman", "gruneisen_parameter": -1.4, "slope_cm-1_per_GPa": -0.7, "kinetic_energy_and_motion": "Y 70%, O 23%"}, {"frequency_cm-1": 79, "symmetry": "A", "allowed_in": "Raman", "gruneisen_parameter": -0.4, "slope_cm-1_per_GPa": -0.2, "kinetic_energy_and_motion": "Y 75%, O 18%"}, {"frequency_cm-1": 85, "symmetry": "B1", "allowed_in": "Raman and infrared", "gruneisen_parameter": 0.2, "slope_cm-1_per_GPa": 0.1, "kinetic_energy_and_motion": "Y 58%, V 23%, O 19%"}, {"frequency_cm-1": 91, "symmetry": "B1", "allowed_in": "Raman and infrared", "gruneisen_parameter": 0.9, "slope_cm-1_per_GPa": 0.6, "kinetic_energy_and_motion": "Y 78%, O 17%"}, {"frequency_cm-1": 96, "symmetry": "B2", "allowed_in": "Raman and infrared", "gruneisen_parameter": 0.0, "slope_cm-1_per_GPa": 0.0, "kinetic_energy_and_motion": "Y 85%"}, {"frequency_cm-1": 106, "symmetry": "B2", "allowed_in": "Raman and infrared", "gruneisen_parameter": 0.4, "slope_cm-1_per_GPa": 0.3, "kinetic_energy_and_motion": "Y 92%"}, {"frequency_cm-1": 113, "symmetry": "A", "allowed_in": "Raman", "gruneisen_parameter": 0.6, "slope_cm-1_per_GPa": 0.4, "kinetic_energy_and_motion": "Y 72%"}, {"frequency_cm-1": 115, "symmetry": "B3", "allowed_in": "Raman and infrared", "gruneisen_parameter": 3.4, "slope_cm-1_per_GPa": 2.5, "kinetic_energy_and_motion": "Y 45%, V 28%, O 27%"}, {"frequency_cm-1": 126, "symmetry": "A", "allowed_in": "Raman", "gruneisen_parameter": 1.0, "slope_cm-1_per_GPa": 0.8, "kinetic_energy_and_motion": "Y 56%, O 33%"}, {"frequency_cm-1": 132, "symmetry": "B1", "allowed_in": "Raman and infrared", "gruneisen_parameter": 0.4, "slope_cm-1_per_GPa": 0.3, "kinetic_energy_and_motion": "Y 49%, O 33%, V 17%"}, {"frequency_cm-1": 139, "symmetry": "B3", "allowed_in": "Raman and infrared", "gruneisen_parameter": 1.0, "slope_cm-1_per_GPa": 0.9, "kinetic_energy_and_motion": "Y 92%"}, {"frequency_cm-1": 139, "symmetry": "B2", "allowed_in": "Raman and infrared", "gruneisen_parameter": 1.4, "slope_cm-1_per_GPa": 1.3, "kinetic_energy_and_motion": "Y 72%, O 18%"}, {"frequency_cm-1": 150, "symmetry": "B2", "allowed_in": "Raman and infrared", "gruneisen_parameter": 1.0, "slope_cm-1_per_GPa": 0.9, "kinetic_energy_and_motion": "Y 89%"}, {"frequency_cm-1": 151, "symmetry": "B3", "allowed_in": "Raman and infrared", "gruneisen_parameter": 1.0, "slope_cm-1_per_GPa": 1.0, "kinetic_energy_and_motion": "O 46%, V 38%, Y 16%"}, {"frequency_cm-1": 151, "symmetry": "B1", "allowed_in": "Raman and infrared", "gruneisen_parameter": 1.2, "slope_cm-1_per_GPa": 1.2, "kinetic_energy_and_motion": "Y 53%, O 35%"}, {"frequency_cm-1": 153, "symmetry": "B1", "allowed_in": "Raman and infrared", "gruneisen_parameter": 1.1, "slope_cm-1_per_GPa": 1.0, "kinetic_energy_and_motion": "Y 72%, O 21%"}, {"frequency_cm-1": 157, "symmetry": "B2", "allowed_in": "Raman and infrared", "gruneisen_parameter": 0.8, "slope_cm-1_per_GPa": 0.8, "kinetic_energy_and_motion": "Y 55%, O 32%"}, {"frequency_cm-1": 168, "symmetry": "B2", "allowed_in": "Raman and infrared", "gruneisen_parameter": 0.9, "slope_cm-1_per_GPa": 1.0, "kinetic_energy_and_motion": "O 48%, Y 35%, V 18%"}, {"frequency_cm-1": 172, "symmetry": "A", "allowed_in": "Raman", "gruneisen_parameter": 0.89, "slope_cm-1_per_GPa": 1.0, "kinetic_energy_and_motion": "V 47%, Y 33%, O 20%"}, {"frequency_cm-1": 177, "symmetry": "B3", "allowed_in": "Raman and infrared", "gruneisen_parameter": 0.82, "slope_cm-1_per_GPa": 0.9, "kinetic_energy_and_motion": "V 54%, Y 32%"}, {"frequency_cm-1": 178, "symmetry": "A", "allowed_in": "Raman", "gruneisen_parameter": 1.2, "slope_cm-1_per_GPa": 1.4, "kinetic_energy_and_motion": "Y 40%, V 37%, O 24%"}, {"frequency_cm-1": 182, "symmetry": "B3", "allowed_in": "Raman and infrared", "gruneisen_parameter": 1.82, "slope_cm-1_per_GPa": 2.1, "kinetic_energy_and_motion": "Y 71%, O 24%"}, {"frequency_cm-1": 184, "symmetry": "B1", "allowed_in": "Raman and infrared", "gruneisen_parameter": 1.9, "slope_cm-1_per_GPa": 2.2, "kinetic_energy_and_motion": "O 52%, Y 47%"}, {"frequency_cm-1": 193, "symmetry": "B2", "allowed_in": "Raman and infrared", "gruneisen_parameter": 1.42, "slope_cm-1_per_GPa": 1.8, "kinetic_energy_and_motion": "O 41%, V 36%, Y 23%"}, {"frequency_cm-1": 198, "symmetry": "A", "allowed_in": "Raman", "gruneisen_parameter": 2.42, "slope_cm-1_per_GPa": 3.1, "kinetic_energy_and_motion": "O 41%, V 38%, Y 20%"}, {"frequency_cm-1": 203, "symmetry": "B1", "allowed_in": "Raman and infrared", "gruneisen_parameter": 1.64, "slope_cm-1_per_GPa": 2.2, "kinetic_energy_and_motion": "V 62%, Y 20%, O 18%"}, {"frequency_cm-1": 207, "symmetry": "B2", "allowed_in": "Raman and infrared", "gruneisen_parameter": 1.45, "slope_cm-1_per_GPa": 1.9, "kinetic_energy_and_motion": "V 67%, O 24%"}, {"frequency_cm-1": 222, "symmetry": "B3", "allowed_in": "Raman and infrared", "gruneisen_parameter": 1.81, "slope_cm-1_per_GPa": 2.6, "kinetic_energy_and_motion": "Y 50%, O 32%, V 18%"}, {"frequency_cm-1": 223, "symmetry": "A", "allowed_in": "Raman", "gruneisen_parameter": 2.26, "slope_cm-1_per_GPa": 3.2, "kinetic_energy_and_motion": "Y 73%, O 26%"}, {"frequency_cm-1": 232, "symmetry": "B1", "allowed_in": "Raman and infrared", "gruneisen_parameter": 1.01, "slope_cm-1_per_GPa": 1.5, "kinetic_energy_and_motion": "O 74%, Y 20%"}, {"frequency_cm-1": 241, "symmetry": "B3", "allowed_in": "Raman and infrared", "gruneisen_parameter": 1.52, "slope_cm-1_per_GPa": 2.4, "kinetic_energy_and_motion": "O 64%, Y 33%"}, {"frequency_cm-1": 245, "symmetry": "B2", "allowed_in": "Raman and infrared", "gruneisen_parameter": 0.89, "slope_cm-1_per_GPa": 1.4, "kinetic_energy_and_motion": "O 77%, Y 21%"}, {"frequency_cm-1": 260, "symmetry": "A", "allowed_in": "Raman", "gruneisen_parameter": 1.33, "slope_cm-1_per_GPa": 2.2, "kinetic_energy_and_motion": "O 67%, Y 27%"}, {"frequency_cm-1": 278, "symmetry": "B1", "allowed_in": "Raman and infrared", "gruneisen_parameter": 1.63, "slope_cm-1_per_GPa": 2.9, "kinetic_energy_and_motion": "Y 80%, O 20%"}, {"frequency_cm-1": 293, "symmetry": "B3", "allowed_in": "Raman and infrared", "gruneisen_parameter": 1.83, "slope_cm-1_per_GPa": 3.5, "kinetic_energy_and_motion": "Y 47%, O 45%"}, {"frequency_cm-1": 300, "symmetry": "B2", "allowed_in": "Raman and infrared", "gruneisen_parameter": 1.83, "slope_cm-1_per_GPa": 3.5, "kinetic_energy_and_motion": "O 64%, V 26%"}, {"frequency_cm-1": 304, "symmetry": "A", "allowed_in": "Raman", "gruneisen_parameter": 1.74, "slope_cm-1_per_GPa": 3.4, "kinetic_energy_and_motion": "O 83%, Y 16%"}, {"frequency_cm-1": 306, "symmetry": "B1", "allowed_in": "Raman and infrared", "gruneisen_parameter": 1.72, "slope_cm-1_per_GPa": 3.4, "kinetic_energy_and_motion": "O 81%"}, {"frequency_cm-1": 311, "symmetry": "B3", "allowed_in": "Raman and infrared", "gruneisen_parameter": 1.47, "slope_cm-1_per_GPa": 3.0, "kinetic_energy_and_motion": "O 89%"}, {"frequency_cm-1": 314, "symmetry": "B2", "allowed_in": "Raman and infrared", "gruneisen_parameter": 1.49, "slope_cm-1_per_GPa": 3.0, "kinetic_energy_and_motion": "O 85%"}, {"frequency_cm-1": 319, "symmetry": "B1", "allowed_in": "Raman and infrared", "gruneisen_parameter": 1.69, "slope_cm-1_per_GPa": 3.5, "kinetic_energy_and_motion": "O 68%, V 18%"}, {"frequency_cm-1": 330, "symmetry": "B3", "allowed_in": "Raman and infrared", "gruneisen_parameter": 1.83, "slope_cm-1_per_GPa": 3.9, "kinetic_energy_and_motion": "O 91%"}, {"frequency_cm-1": 338, "symmetry": "B2", "allowed_in": "Raman and infrared", "gruneisen_parameter": 2.08, "slope_cm-1_per_GPa": 4.5, "kinetic_energy_and_motion": "O 93%"}, {"frequency_cm-1": 338, "symmetry": "B1", "allowed_in": "Raman and infrared", "gruneisen_parameter": 1.76, "slope_cm-1_per_GPa": 3.8, "kinetic_energy_and_motion": "O 65%, V 22%"}, {"frequency_cm-1": 341, "symmetry": "A", "allowed_in": "Raman", "gruneisen_parameter": 1.83, "slope_cm-1_per_GPa": 4.0, "kinetic_energy_and_motion": "O 93%"}, {"frequency_cm-1": 349, "symmetry": "A", "allowed_in": "Raman", "gruneisen_parameter": 1.84, "slope_cm-1_per_GPa": 4.1, "kinetic_energy_and_motion": "O 94%"}, {"frequency_cm-1": 350, "symmetry": "B3", "allowed_in": "Raman and infrared", "gruneisen_parameter": 1.5, "slope_cm-1_per_GPa": 3.4, "kinetic_energy_and_motion": "O 95%"}, {"frequency_cm-1": 358, "symmetry": "A", "allowed_in": "Raman", "gruneisen_parameter": 1.08, "slope_cm-1_per_GPa": 2.5, "kinetic_energy_and_motion": "O 49%, V 40%"}, {"frequency_cm-1": 361, "symmetry": "B1", "allowed_in": "Raman and infrared", "gruneisen_parameter": 1.64, "slope_cm-1_per_GPa": 3.8, "kinetic_energy_and_motion": "O 87%"}, {"frequency_cm-1": 363, "symmetry": "B2", "allowed_in": "Raman and infrared", "gruneisen_parameter": 2.36, "slope_cm-1_per_GPa": 5.5, "kinetic_energy_and_motion": "O 53%, V 37%"}, {"frequency_cm-1": 367, "symmetry": "B1", "allowed_in": "Raman and infrared", "gruneisen_parameter": 2.21, "slope_cm-1_per_GPa": 5.2, "kinetic_energy_and_motion": "O 60%, V 39%; stretches V–O"}, {"frequency_cm-1": 375, "symmetry": "B3", "allowed_in": "Raman and infrared", "gruneisen_parameter": 0.78, "slope_cm-1_per_GPa": 1.9, "kinetic_energy_and_motion": "O 40%, V 38%, Y 22%"}, {"frequency_cm-1": 381, "symmetry": "B2", "allowed_in": "Raman and infrared", "gruneisen_parameter": 1.56, "slope_cm-1_per_GPa": 3.8, "kinetic_energy_and_motion": "O 94%"}, {"frequency_cm-1": 384, "symmetry": "B3", "allowed_in": "Raman and infrared", "gruneisen_parameter": 1.31, "slope_cm-1_per_GPa": 3.2, "kinetic_energy_and_motion": "O 91%"}, {"frequency_cm-1": 388, "symmetry": "A", "allowed_in": "Raman", "gruneisen_parameter": 1.46, "slope_cm-1_per_GPa": 3.6, "kinetic_energy_and_motion": "O 95%"}, {"frequency_cm-1": 389, "symmetry": "B1", "allowed_in": "Raman and infrared", "gruneisen_parameter": 1.16, "slope_cm-1_per_GPa": 2.9, "kinetic_energy_and_motion": "O 91%"}, {"frequency_cm-1": 399, "symmetry": "A", "allowed_in": "Raman", "gruneisen_parameter": 1.26, "slope_cm-1_per_GPa": 3.2, "kinetic_energy_and_motion": "O 95%"}, {"frequency_cm-1": 400, "symmetry": "B2", "allowed_in": "Raman and infrared", "gruneisen_parameter": 1.06, "slope_cm-1_per_GPa": 2.8, "kinetic_energy_and_motion": "O 93%"}, {"frequency_cm-1": 408, "symmetry": "B1", "allowed_in": "Raman and infrared", "gruneisen_parameter": 1.31, "slope_cm-1_per_GPa": 3.5, "kinetic_energy_and_motion": "O 84%"}, {"frequency_cm-1": 413, "symmetry": "A", "allowed_in": "Raman", "gruneisen_parameter": 1.14, "slope_cm-1_per_GPa": 3.0, "kinetic_energy_and_motion": "O 88%"}, {"frequency_cm-1": 414, "symmetry": "B3", "allowed_in": "Raman and infrared", "gruneisen_parameter": 1.01, "slope_cm-1_per_GPa": 2.7, "kinetic_energy_and_motion": "O 91%"}, {"frequency_cm-1": 416, "symmetry": "B3", "allowed_in": "Raman and infrared", "gruneisen_parameter": 1.41, "slope_cm-1_per_GPa": 3.8, "kinetic_energy_and_motion": "O 95%"}, {"frequency_cm-1": 421, "symmetry": "B2", "allowed_in": "Raman and infrared", "gruneisen_parameter": 1.79, "slope_cm-1_per_GPa": 4.8, "kinetic_energy_and_motion": "O 96%"}, {"frequency_cm-1": 429, "symmetry": "B1", "allowed_in": "Raman and infrared", "gruneisen_parameter": 1.11, "slope_cm-1_per_GPa": 3.1, "kinetic_energy_and_motion": "O 93%"}, {"frequency_cm-1": 435, "symmetry": "A", "allowed_in": "Raman", "gruneisen_parameter": 1.64, "slope_cm-1_per_GPa": 4.6, "kinetic_energy_and_motion": "O 87%"}, {"frequency_cm-1": 441, "symmetry": "B2", "allowed_in": "Raman and infrared", "gruneisen_parameter": 1.29, "slope_cm-1_per_GPa": 3.7, "kinetic_energy_and_motion": "O 91%"}, {"frequency_cm-1": 452, "symmetry": "B3", "allowed_in": "Raman and infrared", "gruneisen_parameter": 1.12, "slope_cm-1_per_GPa": 3.2, "kinetic_energy_and_motion": "O 75%, V 21%"}, {"frequency_cm-1": 452, "symmetry": "A", "allowed_in": "Raman", "gruneisen_parameter": 0.91, "slope_cm-1_per_GPa": 2.6, "kinetic_energy_and_motion": "O 86%"}, {"frequency_cm-1": 459, "symmetry": "B2", "allowed_in": "Raman and infrared", "gruneisen_parameter": 0.82, "slope_cm-1_per_GPa": 2.4, "kinetic_energy_and_motion": "O 91%"}, {"frequency_cm-1": 459, "symmetry": "A", "allowed_in": "Raman", "gruneisen_parameter": 1.43, "slope_cm-1_per_GPa": 4.2, "kinetic_energy_and_motion": "O 99%"}, {"frequency_cm-1": 460, "symmetry": "B1", "allowed_in": "Raman and infrared", "gruneisen_parameter": 0.91, "slope_cm-1_per_GPa": 2.7, "kinetic_energy_and_motion": "O 95%"}, {"frequency_cm-1": 463, "symmetry": "B3", "allowed_in": "Raman and infrared", "gruneisen_parameter": 1.03, "slope_cm-1_per_GPa": 3.1, "kinetic_energy_and_motion": "O 92%"}, {"frequency_cm-1": 464, "symmetry": "B2", "allowed_in": "Raman and infrared", "gruneisen_parameter": 1.15, "slope_cm-1_per_GPa": 3.4, "kinetic_energy_and_motion": "O 86%"}, {"frequency_cm-1": 484, "symmetry": "B1", "allowed_in": "Raman and infrared", "gruneisen_parameter": 1.33, "slope_cm-1_per_GPa": 4.1, "kinetic_energy_and_motion": "O 92%"}, {"frequency_cm-1": 489, "symmetry": "A", "allowed_in": "Raman", "gruneisen_parameter": 1.55, "slope_cm-1_per_GPa": 4.9, "kinetic_energy_and_motion": "O 89%"}, {"frequency_cm-1": 507, "symmetry": "B3", "allowed_in": "Raman and infrared", "gruneisen_parameter": 1.57, "slope_cm-1_per_GPa": 5.1, "kinetic_energy_and_motion": "O 95%"}, {"frequency_cm-1": 543, "symmetry": "B2", "allowed_in": "Raman and infrared", "gruneisen_parameter": 1.46, "slope_cm-1_per_GPa": 5.1, "kinetic_energy_and_motion": "O 96%"}, {"frequency_cm-1": 577, "symmetry": "B1", "allowed_in": "Raman and infrared", "gruneisen_parameter": 1.17, "slope_cm-1_per_GPa": 4.4, "kinetic_energy_and_motion": "O 90%"}, {"frequency_cm-1": 583, "symmetry": "B2", "allowed_in": "Raman and infrared", "gruneisen_parameter": 1.33, "slope_cm-1_per_GPa": 5.0, "kinetic_energy_and_motion": "O 92%; stretches V–O"}, {"frequency_cm-1": 587, "symmetry": "B3", "allowed_in": "Raman and infrared", "gruneisen_parameter": 0.96, "slope_cm-1_per_GPa": 3.6, "kinetic_energy_and_motion": "O 83%; stretches V–O"}, {"frequency_cm-1": 589, "symmetry": "A", "allowed_in": "Raman", "gruneisen_parameter": 0.76, "slope_cm-1_per_GPa": 2.9, "kinetic_energy_and_motion": "O 85%; stretches V–O"}, {"frequency_cm-1": 590, "symmetry": "B1", "allowed_in": "Raman and infrared", "gruneisen_parameter": 1.54, "slope_cm-1_per_GPa": 5.9, "kinetic_energy_and_motion": "O 95%; stretches V–O"}, {"frequency_cm-1": 596, "symmetry": "B3", "allowed_in": "Raman and infrared", "gruneisen_parameter": 1.05, "slope_cm-1_per_GPa": 4.0, "kinetic_energy_and_motion": "O 87%; stretches V–O"}, {"frequency_cm-1": 621, "symmetry": "A", "allowed_in": "Raman", "gruneisen_parameter": 1.07, "slope_cm-1_per_GPa": 4.3, "kinetic_energy_and_motion": "O 91%; stretches V–O"}, {"frequency_cm-1": 638, "symmetry": "B3", "allowed_in": "Raman and infrared", "gruneisen_parameter": 1.22, "slope_cm-1_per_GPa": 5.0, "kinetic_energy_and_motion": "O 96%; stretches V–O"}, {"frequency_cm-1": 650, "symmetry": "B1", "allowed_in": "Raman and infrared", "gruneisen_parameter": 1.54, "slope_cm-1_per_GPa": 6.4, "kinetic_energy_and_motion": "O 93%; stretches V–O"}, {"frequency_cm-1": 667, "symmetry": "B2", "allowed_in": "Raman and infrared", "gruneisen_parameter": 1.32, "slope_cm-1_per_GPa": 5.7, "kinetic_energy_and_motion": "O 89%; stretches V–O"}, {"frequency_cm-1": 722, "symmetry": "B1", "allowed_in": "Raman and infrared", "gruneisen_parameter": 0.38, "slope_cm-1_per_GPa": 1.8, "kinetic_energy_and_motion": "O 92%; stretches V–O"}, {"frequency_cm-1": 752, "symmetry": "B2", "allowed_in": "Raman and infrared", "gruneisen_parameter": 0.42, "slope_cm-1_per_GPa": 2.1, "kinetic_energy_and_motion": "O 85%; stretches V–O"}, {"frequency_cm-1": 758, "symmetry": "A", "allowed_in": "Raman", "gruneisen_parameter": 0.47, "slope_cm-1_per_GPa": 2.3, "kinetic_energy_and_motion": "O 86%; stretches V–O"}, {"frequency_cm-1": 785, "symmetry": "B3", "allowed_in": "Raman and infrared", "gruneisen_parameter": 0.35, "slope_cm-1_per_GPa": 1.8, "kinetic_energy_and_motion": "O 84%; stretches V–O"}], "bulk_modulus_GPa": 155, "percent_change_of_axes_for_1_percent_of_volume": {"a": 0.18, "b": 0.44, "c": 0.38}}, "structure": {"cell": {"a": 3.552, "b": 7.454, "c": 15.397}, "sites": [["Y", "4a", 0.0008, 0.1096, 0.2592], ["Y", "4a", 0.0013, 0.122, 0.9217], ["V", "4a", 0.0267, 0.1243, 0.5787], ["O", "4a", 0.0004, 0.8479, 0.8499], ["O", "4a", 0.001, 0.3439, 0.1721], ["O", "4a", 0.0015, 0.4002, 0.9887], ["O", "4a", 0.0017, 0.493, 0.8241], ["O", "4a", 0.0031, 0.8397, 0.0443]], "relaxed_in": "r²SCAN+U (U = 1 eV on V)", "starting_structure": "a calculated one from the Alexandria database"}, "ground_state": {"method": "r²SCAN+U", "program": "dft", "energy_above_hull_meV_per_atom": 52, "magnetic_order": "ferromagnetic", "kind_of_order_is_decided_in_this_method": false}, "notes_on_the_results": {"notes": ["Those differ slightly, which adds to the error of any difference between the runs, and can by itself fail a check.", "Its harmonic spectrum, by frozen waves, has a mode of 53i cm⁻¹ at q = (1/2, 1/2, 0), so the crystal may distort at 0 K, and all of this is for the undistorted structure.", "The remaining notes are on the crystal's structure and ground state.", "The crystal's relaxation began in space group Pnma with 32 atoms in the primitive cell, and didn't keep that symmetry.", "The magnetic order is undecided, since the lowest states are too close to rank with confidence.", "The gap depends on the order: in r²SCAN+U and on the same k-points, another state, with opposed spins and no net moment, has a gap that is 0.06 eV wider."]}, "run_times": {"this_property": ["r²SCAN+U relaxation in a fixed cell, 8 runs (32 atoms, 96 k-points, spin-polarised): from 1.7 min (4 steps) to 3.0 min (7 steps) on 16 vCPUs (AMD EPYC), summing to 19 min.", "r²SCAN+U finite-difference Γ-point phonons with their ground state, 2 runs (32 atoms, spin-polarised): 52 min (72 k-points) and 2.6 h (220 k-points) on 16 vCPUs (Intel Xeon).", "r²SCAN+U finite-difference Γ-point phonons with their ground state, 2 runs (32 atoms, 220 k-points, spin-polarised): 5.3 to 5.8 h each on 16 vCPUs (Intel Xeon).", "Together these used 239 vCPU-hours."]}}